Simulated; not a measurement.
{"formula": "NiRhF6", "space_group": "R-3", "property": "electric field gradients and quadrupole couplings", "method": {"name": "r²SCAN+U (U = 2.4 eV on Ni)", "program": "our DFT code", "known_error": "In our tests on 74 crystals, none a known magnet or with a U, 83 quadrupole couplings lay typically 10% from the measured ones, but small ones can be far off, and in four salts with nearly degenerate d orbitals Fe's Mössbauer splittings were mostly 1.6 to 3 times too large."}, "notes": ["The gradients are for atoms at rest. Vzz is the tensor's principal value of largest size. A coupling is the size of eQVzz/h, for the isotope's tabulated quadrupole moment Q (Stone, IAEA, INDC(NDS)-0833, 2021).", "The gradient at Ni is less sure than the known error says. In our repeats of gradients over 0.3 × 10²¹ V/m² that passed our other checks, our DFT code's and VASP's sizes differed by over a quarter at 17 of 48 sites of Ni and 12 of 44 of Ir, against 4% of all others.", "The gradients are those of the magnetic state, whose order, uneven filling of the orbitals or slight distortion can give a site a gradient or an asymmetry that the structure's symmetry forbids. Where it makes a site's atoms differ, the largest is given. An NQR line leaves out the hyperfine field of that order, which would split it.", "The remaining notes are on the crystal's structure and ground state.", "r²SCAN+U can choose the wrong magnetic order, or give one to a crystal that really has none."], "caution": "The crystal's structure or ground state is in some doubt; see the notes after the results.", "values": {"sites": {"Ni": {"Vzz_1e21_V_per_m2": 0.061, "asymmetry": 0.0, "Vzz_axis": "along c", "isotope": "61Ni", "quadrupole_coupling_size_MHz": 0.24, "highest_NQR_line_MHz": 0.12}, "Rh": {"Vzz_1e21_V_per_m2": 22.9, "asymmetry": 0.0}, "F": {"Vzz_1e21_V_per_m2": 18.0, "asymmetry": 0.11}}}, "structure": {"cell": {"a": 4.933, "c": 13.535}, "sites": [["Ni", "3a", 0, 0, 0], ["Rh", "3b", 0, 0, 0.5], ["F", "18f", 0.01, 0.3584, 0.2495]], "relaxed_in": "r²SCAN+U (U = 2.4 eV on Ni)", "starting_structure": "a calculated one from the Materials Project"}, "ground_state": {"method": "r²SCAN+U", "program": "our DFT code", "energy_above_hull_meV_per_atom": 0, "magnetic_order": "ferromagnetic"}, "notes_on_the_results": {"notes": ["By Löwdin's projections, Ni's d orbitals hold 8.15 electrons, and dxy + dx²−y² − (dxz + dyz)/2 − dz² is +0.01, with z along the axis of Vzz. These counts move charge from anions to cations, so they compare only between sites with like neighbours, and to about 0.03 electron. A positive imbalance makes Vzz more positive, but uneven p orbitals, which aren't counted, often outweigh it.", "The remaining notes are on the crystal's structure and ground state.", "The electrons with a U may settle in several states, and this is the lowest that a search found in this cell.", "The crystal has moments on Rh, which has no U, and in our tests on such compounds the gap in r²SCAN+U was typically a third of HSE06's.", "The ground state leaves out spin–orbit coupling, which is strong on Rh, and can change or remove the moments, and with them the order and any gap."]}, "run_times": {"this_property": ["Our DFT code, r²SCAN+U single point with electric field gradients (8 atoms, 8×8×8 k-mesh, spin-polarised): 20 s on 4 vCPUs (AMD EPYC).", "Our DFT code, r²SCAN+U single point (8 atoms, 8×8×8 k-mesh, spin-polarised): 35 s on 4 vCPUs (AMD EPYC).", "Together these used 3.7 vCPU-minutes."]}}